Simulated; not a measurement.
{"film": "amorphous Ga–Zn oxide (Ga:Zn = 1:1)", "defect": "two H in an oxygen vacancy", "method": "Plane-wave PAW DFT in VASP 6.6.1, with the potentials In_d, Ga_d_GW, Zn, O and H, at 450 eV, in a periodic amorphous cell of about 72 metal atoms, made self-consistent at the one k-point (¼, ¼, ¼). Each run begins with a rough one in PBEsol, which in a charged cell gives a BRMIX warning, as it starts from neutral atoms. Every run is a single point at a structure that r²SCAN relaxed in our DFT code, in a cell that a learned potential had quenched. A defect's structure is a minimum from a search about one site. It needn't be the lowest there, nor its charge the stable one. The cell has one defect for about 100 O, and a uniform background cancels any charge. Its O are matched to the perfect film's by the least movement, which also names any vacant site, and a distance from the defect is from the nearest of that site and its H. r²SCAN and LAK are meta-GGAs, and HSE06 is a screened hybrid. A shift is a core electron's binding energy, as XPS sees it, less its element's mean in the perfect cell. An initial-state shift has no hole, and is that of the depth of r²SCAN's 1s level, for the metals too. A shift with the hole comes from the cost in total energy of taking an electron from one atom's O 1s, In 3d, Ga 2p or Zn 2p shell and out of the cell, while the valence electrons relax, without spin, and the atoms and the other core electrons are held. That cost less the 1s level's depth is set against its mean over eight O, or two atoms of that metal, drawn at random from the perfect cell, and the difference is added to the initial-state shift. A defect's cell is aligned with the perfect one on the levels of the half of the atoms that lie furthest from the defect. The atoms described are any hydroxyl's O, the nearest metal to any H on metal and, where electrons are trapped, the nearby metal or pair of metals whose spheres gain most s electrons in r²SCAN. Beside an H, those must also match the metals that hold the electrons in our DFT code. If that leaves no O or no metal, the most changed one is added, which is that within 4 Å whose 1s level the defect moves most, up or down. In, Ga and Zn count as bonded to O within 2.65, 2.35 and 2.5 Å, and to H within 2.45, 2.2 and 2.25, and H to O within 1.3.", "film's_making": "The film is modelled by 8 cubic, periodic and stoichiometric cells of 162 atoms, with no surface and no hydrogen of their own. A learned potential cooled each from a melt, at 10 K/ps from 1,900 to 700 K, at no pressure. r²SCAN relaxed the cells to zero pressure, though a cube keeps a shear stress of about 1 GPa, and aged them: it put a vacancy (neutral, and +2) or a proton at each O, or a hydride beside each metal atom, relaxed, undid that and relaxed again, and kept any form that was over 0.04 eV lower with no O–O or metal–metal bond. A wider search can still find lower ones. A sputtered or ALD film isn't made so, and its structure may differ.", "known_errors": "An initial-state shift can have the wrong sign beside a defect: in our first 450 or so defects, r²SCAN's hole added 0.4 to 1.0 eV at a hydroxyl, and took 0.3 to 1.0 eV from a metal with trapped electrons, 0.2 ± 0.1 from a hydride's metal and 0.1 ± 0.2 from an O beside a vacancy. Beside a charged defect that was alone, with no free carriers, the shifts would be roughly 0.2 eV higher for each positive charge and lower for each negative one, which can be 100% of them, and that isn't added. The few drawn atoms leave the zero of the shifts with a hole unsure by about 0.04 eV, or 8% of a shift of 0.5 eV. In five defects' cells, a cutoff of 600 eV or four k-points moved r²SCAN's shifts by at most 0.01 eV, or 2% of their mean size. Between gases, such shifts were within about 5% of those of PySCF with all electrons, though each metal had only two or three gases. No larger cell was tried, and no second code has repeated a film.", "lab_check": "Against hydroxyls' measured O 1s shifts in eight crystalline hydroxides and oxyhydroxides, r²SCAN's were 14% (0.16 eV) off on average, mostly too small, which passes our bar of 25%. LAK's and HSE06's were 12% off. In amorphous InGaZnO₄, ZnGa₂O₄ and ZnAl₂O₄, seven separations of O 1s from a metal's line, less the same in that metal's own oxide, were 92% (0.23 eV) off in r²SCAN, which misses that bar, though the sources themselves scatter by 0.1 to 0.3 eV. The shifts of metal–metal bonds in GaSe and InSe had the right sign and were 33% too small, but are too few for a test. No shift at a vacancy or a hydride was checked.", "series": "XPS shifts: pairs of H in oxygen vacancies in amorphous Ga–Zn oxide (Ga:Zn = 1:1)", "cell": {"name": "cell 2, site 115", "atoms_with_no_defect": "Ga36 Zn36 O90", "side_Å": 12.53, "film's_density_g/cm³": 5.17}, "charge": "0", "hydrogen_is": "two H on metals", "metals_about_the_vacant_site_in_the_perfect_film": "Ga2Zn", "atoms_within_4_Å_of_the_defect_or_described_below,_by_their_numbers_in_this_cell,_xyz_in_Å": "the vacant site: -0.16 -0.22 -1.77; H 161: 0.00 0.00 0.00; H 162: -0.88 -0.37 -2.15; Zn 49: -1.38 -1.32 -0.85; Zn 41: -0.67 1.21 0.99; Ga 32: 0.01 -0.05 -3.60; Ga 17: 1.55 0.69 -0.66; O 152: 1.46 0.51 -2.44; O 90: 0.71 2.33 0.04; O 121: 2.26 -0.94 0.11; O 103: -1.57 -0.54 -4.58; O 119: -2.35 -0.74 0.80; O 156: -2.84 -2.13 -1.97; O 149: -0.45 -2.88 -0.18; Zn 43: -2.23 -2.21 -3.97; Ga 30: 1.39 -2.65 -0.33; O 87: 1.07 -1.41 -4.33; Zn 40: -2.74 0.98 -4.25; O 146: -0.20 -1.60 2.68; O 160: -0.12 1.62 2.80; O 123: -2.48 1.98 0.77; O 97: 0.37 1.49 -4.58; O 145: 1.71 -3.11 -2.06; Ga 5: -1.98 -1.62 2.41; Zn 52: 1.91 2.12 -3.46; Zn 45: 0.61 -0.03 3.62; O 95: -4.33 0.36 -1.13; Ga 26: 2.46 -2.18 -3.46; O 158: -2.20 2.71 -3.66; Ga 1: -3.60 0.57 0.53; O 135: 3.14 1.91 -0.56; Ga 34: 3.40 -0.56 1.58; Ga 14: -4.45 -1.48 -1.51; O 107: -4.41 -0.04 -3.63; O 86: -1.45 -3.91 -3.61; Ga 33: 2.32 3.12 0.64", "atoms": [{"line": "O 1s of atom 135", "is": "the most changed O within 4 Å", "neighbours_(and_how_many_O_each_metal_has)": "Ga at 1.89 Å (5 O), Ga at 1.89 Å (4 O), Ga at 2.00 Å (4 O)", "from_the_defect_Å": 3.71, "in_the_perfect_film": "Ga at 1.82 Å (4 O), Ga at 1.88 Å (5 O), Zn at 2.00 Å (5 O)", "moved_from_there_Å": 1.04, "initial-state_shift_in_r²SCAN_eV": 0.17, "of_which_the_change_from_the_perfect_film_eV": 0.92, "shift_with_the_hole_eV": {"r²SCAN": 0.17, "LAK": 0.19, "HSE06": 0.21}}, {"line": "Zn 2p of atom 41", "is": "the nearest metal to an H on metal", "neighbours": "O at 1.94, 1.98 and 2.01 Å; H at 1.70 Å; nearest metal Ga at 2.81 Å", "from_the_defect_Å": 1.7, "in_the_perfect_film": "O at 1.92, 1.96, 1.96 and 2.25 Å; nearest metal Zn at 2.96 Å", "moved_from_there_Å": 0.18, "initial-state_shift_in_r²SCAN_eV": 0.33, "of_which_the_change_from_the_perfect_film_eV": -0.22, "shift_with_the_hole_eV": {"r²SCAN": 0.05, "LAK": 0.01, "HSE06": 0.07}}, {"line": "Zn 2p of atom 49", "is": "the nearest metal to an H on metal", "neighbours": "O at 1.93, 2.00 and 2.01 Å; H at 1.69 and 2.09 Å; nearest metal Ga at 3.11 Å", "from_the_defect_Å": 1.69, "in_the_perfect_film": "O at 1.93, 1.94, 1.97 and 1.98 Å; nearest metal Zn at 2.92 Å", "moved_from_there_Å": 0.03, "initial-state_shift_in_r²SCAN_eV": 0.31, "of_which_the_change_from_the_perfect_film_eV": 0.22, "shift_with_the_hole_eV": {"r²SCAN": -0.12, "LAK": -0.16, "HSE06": -0.11}}], "other_atoms_within_4_Å": {"columns": "the atom (and its neighbours), its distance from the defect in Å, its initial-state shift in r²SCAN, and the change in that from the perfect film, in eV", "rows": ["Ga 32 (4 O and 1 H, was 4 O) 1.73 -0.42 -0.22", "Ga 17 (4 O and 1 H, was 4 O) 1.82 0.23 0.30", "O 152 (Ga2Zn, was GaZn2) 1.90 -0.48 0.30", "O 90 (Ga2Zn2, was Ga2Zn) 2.44 0.12 -0.43", "O 121 (Ga3) 2.45 0.64 -0.23", "O 103 (GaZn2) 2.53 -0.45 -0.17", "O 119 (Ga2Zn, was Ga2Zn2) 2.59 0.04 -0.77", "O 156 (GaZn3) 2.64 -0.09 -0.14", "O 149 (GaZn2, was GaZn3) 2.92 -0.24 -0.43", "Zn 43 (4 O) 2.92 -0.16 0.02", "Ga 30 (4 O) 3.01 0.07 -0.12", "O 87 (Ga3) 3.08 -0.06 -0.31", "Zn 40 (4 O) 3.12 0.12 -0.01", "O 146 (GaZn2) 3.12 -0.51 -0.23", "O 160 (Zn4) 3.24 -0.09 -0.05", "O 123 (Ga2Zn) 3.27 0.15 0.00", "O 97 (Ga2Zn) 3.30 -0.74 -0.47", "O 145 (Ga2Zn) 3.45 -0.09 -0.16", "Ga 5 (4 O) 3.51 -0.21 -0.30", "Zn 52 (4 O) 3.55 -0.35 -0.01", "Zn 45 (4 O) 3.67 -0.51 -0.22", "O 95 (Ga3) 3.67 0.41 0.01", "Ga 26 (4 O) 3.68 0.01 -0.09", "O 158 (GaZn2) 3.68 -0.28 -0.01", "Ga 1 (4 O) 3.69 0.06 -0.29", "Ga 34 (4 O) 3.79 -0.15 -0.22", "Ga 14 (4 O) 3.80 0.04 -0.04", "O 107 (Ga2Zn) 3.84 -0.07 -0.07", "O 86 (Zn3) 3.87 -0.65 -0.04", "Ga 33 (4 O) 3.94 0.34 0.42"]}, "initial-state_shifts_in_r²SCAN_of_the_cell's_89_O": {"mean_change_from_the_perfect_film_of_the_18_within_4_Å_eV": -0.13, "greatest_eV": {"here": 0.92, "at_the_same_sites_in_the_perfect_film": 0.87}, "number_over_+0.8_eV": {"here": 2, "at_the_same_sites_in_the_perfect_film": 2}}, "mean_seconds_for_one_hole_on_16_vCPUs,_with_the_last_two_starting_from_r²SCAN's_orbitals": {"the start in PBEsol": 222, "r²SCAN": 272, "LAK": 290, "HSE06": 2673}, "run_times": ["r²SCAN ground state, with core levels and field gradients, in VASP, 2 runs (162 to 163 atoms): 400 to 579 s each on 16 vCPUs (AMD EPYC, Intel Xeon).", "single points with a core hole in r²SCAN, then LAK, then HSE06, in VASP, 3 runs (163 atoms): 3,265 to 3,687 s each on 16 vCPUs (AMD EPYC, Intel Xeon).", "LAK ground state, with core levels and field gradients, in VASP (163 atoms): 677 s on 16 vCPUs (AMD EPYC).", "HSE06 ground state, with core levels and field gradients, in VASP (163 atoms): 1,758 s on 16 vCPUs (AMD EPYC)."]}